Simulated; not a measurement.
{"formula": "AlN", "space_group": "P6_3mc", "property": "point defect", "of": {"defect": "Ni on Al's site"}, "method": {"name": "DD-RSH-CAM supercell at one k-point, with the atoms relaxed from where r²SCAN left them after a search in PBEsol, and corrected for its size, with r²SCAN's changes of energy in a larger supercell of 156 atoms", "program": "VASP 6.6.1, with our DFT code for the band gap and the permittivities, and pydefect 0.10.1 for the correction", "known_error": "Only four levels of V to Ni in semiconductors were checked, which were 0.5 eV from measured ones on average and up to 1.2; those tests had no larger supercell and no relaxation in the hybrid. This method failed a later check on 3d metals on a host atom's site, though it would have passed without the cases in Ge. It missed 4 of 13 measured levels, and we allowed at most a fifth. With each missed one put at a band edge, it was off by 27% of the gap on average, and a guess of mid-gap by 28%. That leaves out 32 more, which it hadn't settled or hadn't been run for. Of the 8 in hosts other than Ge it missed 1, and was off by 19%, against that guess's 23%."}, "notes": ["Charges from +3 to −3 were calculated, in a supercell of 64 atoms whose images lie 9.6 Å apart. There, at one mean-value k-point, away from Γ, VASP relaxed 37 defect structures with PBEsol, and then, with r²SCAN, the best at each charge that the defect held. A relaxation stops, often at its first step in the second functional, once it is predicted to gain under 4 meV more in the first or 8 meV in the second, and that gain is counted. One that runs out of steps may have up to 50 meV left. The size correction (after Kumagai and Oba) uses a static permittivity of 7.7 to 9.1 by axis.", "Where Ni has a partly filled d or f shell, its levels are less sure, since its starting structures and spins come from semilocal functionals, and a hybrid too can misplace such a shell.", "Only the nearest neighbours are listed, so longer bonds may be left out.", "The remaining notes are on the crystal's structure and ground state.", "The gap in r²SCAN is typically 20 to 30% too narrow, by our tests."], "caution": "The crystal's structure or ground state is in some doubt; see the notes after the results.", "values": {"host_band_gap_eV": 6.47, "stable_charges": [1, 0, -1], "transition_levels": [{"charges": "+1/0", "above_valence_band_eV": 0.52, "below_conduction_band_eV": 5.95}, {"charges": "0/-1", "above_valence_band_eV": 2.22, "below_conduction_band_eV": 4.25}], "capture_of_a_carrier": {"charge_before": 0, "captures": "electron", "zero_phonon_line_eV": 4.25, "relaxation_energy_eV": 0.85, "mean_phonon_energy_meV": 91, "huang_rhys_factor": 9.4, "classical_barrier_to_nonradiative_capture_eV": 3.39, "emission_peak_if_radiative_eV": 3.4, "emission_width_at_300_K_eV": 0.67}}, "structure": {"cell": {"a": 3.107, "c": 4.979}, "sites": [["Al", "2b", "1/3", "2/3", 0], ["N", "2b", "1/3", "2/3", 0.3816]], "relaxed_in": "r²SCAN", "starting_structure": "a measured one from the Crystallography Open Database"}, "ground_state": {"method": "r²SCAN", "program": "our DFT code", "energy_above_hull_meV_per_atom": 0, "magnetic_order": "none"}, "notes_on_the_results": {"notes": ["VASP then relaxed the perfect cell and seven of the defect's structures in DD-RSH-CAM, on the same lattice. The perfect cell's atoms hardly moved. The valence-band top is the perfect cell's highest level, moved by r²SCAN's step from its k-point to the true top, and the gap of 6.5 eV is DD-RSH-CAM's by our DFT code. DD-RSH-CAM's share of exact exchange falls from 100% at short range to 24% at long range, which is the inverse of the crystal's electronic permittivity, and is half way between at 0.3 Å.", "With r²SCAN, VASP also relaxed the states that are stable or nearly so in a larger supercell, of 156 atoms whose images lie 12.3 Å apart, and corrected them likewise. That changed their energies by +0.04 eV at +2, +0.01 eV at +1, +0.01 eV at 0, 0.00 eV at −1 and −0.03 eV at −2. DD-RSH-CAM wasn't run in that cell, and its energies at those charges are given the same changes.", "As the Fermi level rises through the gap, the defect's charge goes from +1 to 0, then −1. (+1/0) lies 0.52 eV above the valence-band top and 5.95 eV below the conduction-band bottom. (0/−1) lies 2.22 eV above the valence-band top and 4.25 eV below the conduction-band bottom.", "Counting from the valence-band top, the study from r²SCAN's energies, in HSE06's gap of 5.6 eV, has (+2/+1) at 0.10 eV; (+1/0) at 0.78 eV; (0/−1) at 2.68 eV; (−1/−2) at 4.82 eV. That puts (+2/+1) 5.50 eV, (+1/0) 4.82 eV, (0/−1) 2.92 eV and (−1/−2) 0.78 eV below HSE06's conduction-band bottom.", "At a charge of −1, with two unpaired electrons and 96% of the atoms' spin on one Ni, it has 4 N at 2.03 Å, where Al had 4 N at 1.89 Å. At a charge of 0, with three unpaired electrons and 80% of the atoms' spin on one Ni, it has 4 N at 1.93 Å, where Al had 4 N at 1.89 Å. At a charge of +1, with two unpaired electrons and 68% of the atoms' spin on one Ni, it has 4 N at 1.88 to 2.09 Å, where Al had 4 N at 1.89 Å.", "The defect's own relaxation in DD-RSH-CAM gained 0.15 eV at +3, 0.42 eV at +2, 0.17 eV at +1, 0.02 eV at 0, 0.02 eV at −1, 0.05 eV at −2 and 0.13 eV at −3.", "At a charge of 0 the defect can capture an electron from the conduction-band bottom, which frees 4.25 eV. The atoms then move, by 0.9 amu^½ Å in mass-weighted distance, and give 0.85 eV to phonons, so the emission peaks at 3.40 eV. Of that relaxation, 0.27 eV is the correction for the cell's size, mostly for the ions' polarisation beyond it. The motion and its forces are only those within the cell. By the forces that set off that motion, the phonons' mean energy is 91 meV, and so the Huang–Rhys factor is 9.4. That makes the band 0.65 eV wide at half its height in the cold, and 0.67 eV at 300 K. The two states' parabolas cross 3.4 eV up, which is the classical barrier to capture without light. Any error in DD-RSH-CAM's gap passes into these energies. Stiff modes rule the phonons' mean energy, so the Huang–Rhys factor is a lower bound. This isn't the light of a transition within Ni's own d or f shells, which wasn't calculated. This hybrid's light wasn't checked against measurement.", "The functionals r²SCAN, HSE06 and DD-RSH-CAM agree that this defect can turn positive (a donor level) or negative (an acceptor level), but not on its charges: in r²SCAN it is stable at a charge of +2, +1, 0, −1 and −2; in HSE06 at +1, 0, −1 and −2; in DD-RSH-CAM at +1, 0 and −1. A level counts here however deep it is, and needn't dope the crystal. Of the levels that can be compared, (0/−1) differs most: r²SCAN, HSE06 and DD-RSH-CAM put it 48%, 39% and 34% of the way up their gaps, and differ by 14% of the gap. These results aren't independent: each hybrid starts from r²SCAN's structures and spins and tries no other charge, and r²SCAN takes HSE06's band edges.", "Across a series of dopants on Al's site in this crystal, r²SCAN, HSE06 and DD-RSH-CAM mostly agree on the trend of the levels that all three give as values. Among 11 dopants, 52 pairs of those levels have the same charges and lie at least 5% of the gap apart in some functional, and all three put 49 of these pairs in the same order. That leaves out any level that one of them doesn't settle, on which they may agree less. On whether a dopant can turn positive, negative, both or neither anywhere in the gap, they agree for 10 of the 13 whose stable charges all three give.", "The remaining notes are on the crystal's structure and ground state.", "Only estimates put some other structures of this formula higher, so one may still be lower. They rest partly on a stored DFT result in our DFT code's r²SCAN, and partly on structures that a learned potential relaxed, and DFT didn't."]}, "run_times": {"this_property": ["Our DFT code, r²SCAN DFPT permittivity and Born charges with their ground state (4 atoms, 320 k-points, further k-points of its own for the field's response): 12 s on 4 vCPUs (Intel Xeon).", "Our DFT code, RPA@r²SCAN dielectric matrix at one q-point with its ground state (4 atoms, 18 k-points, 374 empty bands, 150 eV screening cutoff): 3 s on 4 vCPUs (AMD EPYC).", "Our DFT code, DD-RSH-CAM single point (4 atoms, 144 k-points): 3 s on 16 vCPUs (AMD EPYC).", "Our DFT code, r²SCAN single point (4 atoms, 320 k-points): 4 s on 4 vCPUs (AMD EPYC).", "Our DFT code, HSE06 single point (4 atoms, 144 k-points): 3 s on 16 vCPUs (AMD EPYC).", "Our DFT code, r²SCAN single point with band energies (4 atoms, 600 k-points, bands at 4 k-points): 4 s on 4 vCPUs (AMD EPYC).", "Our DFT code, r²SCAN DFPT Γ-point phonons, permittivity and Born charges with their ground state (4 atoms, 320 k-points, further k-points of its own for the field's response): 8 s on 4 vCPUs (Intel Xeon).", "pydefect, finite-size charge corrections, 52 runs: 1 to 4 s each on 4 vCPUs, summing to 1.9 min.", "Its runs, timed or not, include those on the perfect crystal, and the semilocal search for the defect's structures."]}}